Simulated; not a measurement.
{"material": "amorphous Ti₂Y₂O₇ on GaN", "family": "amorphous insulators on GaN and silicon carbide", "design": {"channel": "GaN", "host": "Y", "guest": "Ti", "share": 0.5, "nitrogen": 0}, "what": "one periodic stack of amorphous Ti₂Y₂O₇ and GaN(0001), with two interfaces", "formula": "Ga120Ti20Y20H18N120O79", "method": "Quenched from the melt with the learned potential PET-MAD, and partly relaxed in r²SCAN with the channel's inner planes held. The barriers use this stack's line-up, HSE06 edges for the channel, and dielectric-dependent PBE0 edges for the vibrating glass. The channel is two mirrored halves, whose backs are capped with hydrogen and face each other across a gap.", "check_against_measurements": {"summary": "Barriers for holes were compared with 18 photoemission values from three groups, mostly of simple oxides on GaN. A change of insulator within one group's values was 0.63 eV off, against 1.03 eV for predicting no change, but among the metal oxides alone it was hardly better than predicting no change. Barriers for electrons failed the same check (1.6 eV off, no better than no change), and oxynitrides, the interface's own dipole and the other properties are unchecked.", "properties": {"barrier for holes": {"bar": "missed, with an error in a change of 0.63 eV, where 0.5 was allowed and predicting no change gives 1.03", "least_change_taken_as_resolved": "0.65 eV"}}, "failed": {"barrier for electrons": "an error in a change of 1.63 eV, against a bar of 0.50 and 1.60 for predicting no change"}}, "known_limit": "Against 12 measured cases on GaN and SiC, ten of this method's conduction edges were within about 0.8 eV, as often high as low. MgO's was about 3 eV too low, and that of an oxide of Al and Ti 1.5 eV too high. So a change in the barrier for electrons between insulators was no better than predicting none.", "caveats": ["By our own rule, a cell is partly crystallised if its cations' strongest Bragg peak is over half a perfect crystal's. Glassy ones have 0.15 to 0.4 of it, and some lie between.", "The hybrid's gaps of these glasses can miss those of real films by about 2 eV either way. Silica's is 9.9 eV against a measured 8.9 (Afanas'ev and Stesmans, 2000), and MgO's barriers on GaN are 2.3 eV for holes and 0.1 for electrons, against a measured 1.2 and 2.8 (Supardan and colleagues, 2019)."], "against_photoemission": "This very pair wasn't compared. In the check's TiO₂ on GaN, the insulator's conduction edge over the channel's valence edge is 0.53 eV above one group's measured value, and the barrier for holes is 0.34 eV above one group's measured value. This design may miss by another amount.", "quench_ps": 13.8, "partly_crystallised": false, "strongest_bragg_peak_of_the_cations": 0.282, "barriers_ev": {"electrons": 1.294, "holes": 0.775}, "r2scan_gap_at_one_k_point_ev": 2.008, "largest_force_left_ev_angstrom": 0.107, "structure_from_learned_potential": {"lattice_angstrom": [[9.567, 5.524, 0.0], [-9.567, 5.524, 0.0], [0.0, 0.0, 46.357]], "sites_fractional": [["Ga", 0.9972, 0.496, 0.6063], ["Ga", 0.1674, 0.8336, 0.6051], ["Ga", 0.9965, 0.0024, 0.6039], ["Ga", 0.1675, 0.3354, 0.6061], ["Ga", 0.3317, 0.6643, 0.6075], ["Ga", 0.3334, 0.168, 0.6063], ["Ga", 0.5049, 0.5046, 0.6046], ["Ga", 0.6624, 0.8299, 0.603], ["Ga", 0.5008, 0.0011, 0.6081], ["Ga", 0.667, 0.3318, 0.6079], ["Ga", 0.8343, 0.6658, 0.6042], ["Ga", 0.831, 0.1654, 0.6019], ["N", 0.1641, 0.6646, 0.5924], ["N", 0.3329, 0.0006, 0.5924], ["N", 0.1665, 0.1682, 0.5919], ["N", 0.3356, 0.5015, 0.5918], ["N", 0.4957, 0.8316, 0.592], ["N", 0.5008, 0.3332, 0.5924], ["N", 0.6707, 0.6686, 0.5899], ["N", 0.8299, 0.997, 0.5898], ["N", 0.663, 0.1664, 0.5914], ["N", 0.8322, 0.4974, 0.5919], ["N", 0.0013, 0.8358, 0.5917], ["N", 0.0004, 0.3341, 0.5911], ["Ga", 0.1665, 0.6661, 0.5499], ["Ga", 0.3338, 0.0004, 0.55], ["Ga", 0.1673, 0.1675, 0.5496], ["Ga", 0.3338, 0.5007, 0.5497], ["Ga", 0.4986, 0.8332, 0.5498], ["Ga", 0.5005, 0.3331, 0.55], ["Ga", 0.6672, 0.6668, 0.5485], ["Ga", 0.8329, 0.9992, 0.5483], ["Ga", 0.6649, 0.1665, 0.5495], ["Ga", 0.8329, 0.4987, 0.5497], ["Ga", 0.0004, 0.8336, 0.5493], ["Ga", 0.0008, 0.3342, 0.5491], ["N", 0.0, 0.5, 0.5354], ["N", 0.1667, 0.8333, 0.5354], ["N", 0.0, 0.0, 0.5354], ["N", 0.1667, 0.3333, 0.5354], ["N", 0.3333, 0.6667, 0.5354], ["N", 0.3333, 0.1667, 0.5354], ["N", 0.5, 0.5, 0.5354], ["N", 0.6667, 0.8333, 0.5354], ["N", 0.5, 0.0, 0.5354], ["N", 0.6667, 0.3333, 0.5354], ["N", 0.8333, 0.6667, 0.5354], ["N", 0.8333, 0.1667, 0.5354], ["Ga", 0.0, 0.5, 0.4932], ["Ga", 0.1667, 0.8333, 0.4932], ["Ga", 0.0, 0.0, 0.4932], ["Ga", 0.1667, 0.3333, 0.4932], ["Ga", 0.3333, 0.6667, 0.4932], ["Ga", 0.3333, 0.1667, 0.4932], ["Ga", 0.5, 0.5, 0.4932], ["Ga", 0.6667, 0.8333, 0.4932], ["Ga", 0.5, 0.0, 0.4932], ["Ga", 0.6667, 0.3333, 0.4932], ["Ga", 0.8333, 0.6667, 0.4932], ["Ga", 0.8333, 0.1667, 0.4932], ["N", 0.1667, 0.6667, 0.4794], ["N", 0.3333, 1.0, 0.4794], ["N", 0.1667, 0.1667, 0.4794], ["N", 0.3333, 0.5, 0.4794], ["N", 0.5, 0.8333, 0.4794], ["N", 0.5, 0.3333, 0.4794], ["N", 0.6667, 0.6667, 0.4794], ["N", 0.8333, 1.0, 0.4794], ["N", 0.6667, 0.1667, 0.4794], ["N", 0.8333, 0.5, 0.4794], ["N", 0.0, 0.8333, 0.4794], ["N", 1.0, 0.3333, 0.4794], ["Ga", 0.1667, 0.6667, 0.4372], ["Ga", 0.3333, 1.0, 0.4372], ["Ga", 0.1667, 0.1667, 0.4372], ["Ga", 0.3333, 0.5, 0.4372], ["Ga", 0.5, 0.8333, 0.4372], ["Ga", 0.5, 0.3333, 0.4372], ["Ga", 0.6667, 0.6667, 0.4372], ["Ga", 0.8333, 1.0, 0.4372], ["Ga", 0.6667, 0.1667, 0.4372], ["Ga", 0.8333, 0.5, 0.4372], ["Ga", 0.0, 0.8333, 0.4372], ["Ga", 1.0, 0.3333, 0.4372], ["N", 0.0, 0.5, 0.4234], ["N", 0.1667, 0.8333, 0.4234], ["N", 0.0, 0.0, 0.4234], ["N", 0.1667, 0.3333, 0.4234], ["N", 0.3333, 0.6667, 0.4234], ["N", 0.3333, 0.1667, 0.4234], ["N", 0.5, 0.5, 0.4234], ["N", 0.6667, 0.8333, 0.4234], ["N", 0.5, 0.0, 0.4234], ["N", 0.6667, 0.3333, 0.4234], ["N", 0.8333, 0.6667, 0.4234], ["N", 0.8333, 0.1667, 0.4234], ["Ga", 0.0, 0.5, 0.3811], ["Ga", 0.1667, 0.8333, 0.3811], ["Ga", 0.0, 0.0, 0.3811], ["Ga", 0.1667, 0.3333, 0.3811], ["Ga", 0.3333, 0.6667, 0.3811], ["Ga", 0.3333, 0.1667, 0.3811], ["Ga", 0.5, 0.5, 0.3811], ["Ga", 0.6667, 0.8333, 0.3811], ["Ga", 0.5, 0.0, 0.3811], ["Ga", 0.6667, 0.3333, 0.3811], ["Ga", 0.8333, 0.6667, 0.3811], ["Ga", 0.8333, 0.1667, 0.3811], ["N", 0.1667, 0.6667, 0.3673], ["N", 0.3333, 1.0, 0.3673], ["N", 0.1667, 0.1667, 0.3673], ["N", 0.3333, 0.5, 0.3673], ["N", 0.5, 0.8333, 0.3673], ["N", 0.5, 0.3333, 0.3673], ["N", 0.6667, 0.6667, 0.3673], ["N", 0.8333, 1.0, 0.3673], ["N", 0.6667, 0.1667, 0.3673], ["N", 0.8333, 0.5, 0.3673], ["N", 0.0, 0.8333, 0.3673], ["N", 1.0, 0.3333, 0.3673], ["H", 0.3333, 1.0, 0.3453], ["H", 0.1667, 0.1667, 0.3453], ["H", 0.3333, 0.5, 0.3453], ["H", 0.5, 0.8333, 0.3453], ["H", 0.6667, 0.6667, 0.3453], ["H", 0.6667, 0.1667, 0.3453], ["H", 0.8333, 0.5, 0.3453], ["H", 0.0, 0.8333, 0.3453], ["H", 1.0, 0.3333, 0.3453], ["Ga", 0.9999, 0.5019, 0.9991], ["Ga", 0.1671, 0.8353, 0.0013], ["Ga", 0.0011, 0.0004, 0.9979], ["Ga", 0.1699, 0.3382, 0.9986], ["Ga", 0.3347, 0.668, 0.9992], ["Ga", 0.3349, 0.1713, 0.9971], ["Ga", 0.5055, 0.5107, 0.9997], ["Ga", 0.6695, 0.8417, 0.0022], ["Ga", 0.4995, 0.0013, 0.0075], ["Ga", 0.6696, 0.3376, 0.9998], ["Ga", 0.8349, 0.6687, 0.0039], ["Ga", 0.8374, 0.1694, 0.0006], ["N", 0.1674, 0.6664, 0.0134], ["N", 0.335, 0.0065, 0.0143], ["N", 0.1678, 0.1688, 0.0122], ["N", 0.3363, 0.5036, 0.0138], ["N", 0.4981, 0.8342, 0.0154], ["N", 0.5023, 0.3391, 0.0121], ["N", 0.6682, 0.6744, 0.0152], ["N", 0.8385, 0.0051, 0.0139], ["N", 0.6685, 0.1687, 0.0139], ["N", 0.8347, 0.4985, 0.0151], ["N", 0.0025, 0.8381, 0.0147], ["N", 0.0024, 0.3366, 0.0136], ["Ga", 0.1666, 0.6658, 0.0557], ["Ga", 0.332, 0.0013, 0.0567], ["Ga", 0.1667, 0.167, 0.0548], ["Ga", 0.3335, 0.5001, 0.0557], ["Ga", 0.4992, 0.8315, 0.0573], ["Ga", 0.4999, 0.334, 0.0551], ["Ga", 0.6661, 0.6669, 0.0568], ["Ga", 0.8351, 0.0009, 0.056], ["Ga", 0.6688, 0.1687, 0.0568], ["Ga", 0.8341, 0.4992, 0.0565], ["Ga", 0.0005, 0.8349, 0.0564], ["Ga", 0.0013, 0.3345, 0.0556], ["N", 0.0, 0.5, 0.0698], ["N", 0.1667, 0.8333, 0.0698], ["N", 0.0, 0.0, 0.0698], ["N", 0.1667, 0.3333, 0.0698], ["N", 0.3333, 0.6667, 0.0698], ["N", 0.3333, 0.1667, 0.0698], ["N", 0.5, 0.5, 0.0698], ["N", 0.6667, 0.8333, 0.0698], ["N", 0.5, 0.0, 0.0698], ["N", 0.6667, 0.3333, 0.0698], ["N", 0.8333, 0.6667, 0.0698], ["N", 0.8333, 0.1667, 0.0698], ["Ga", 0.0, 0.5, 0.112], ["Ga", 0.1667, 0.8333, 0.112], ["Ga", 0.0, 0.0, 0.112], ["Ga", 0.1667, 0.3333, 0.112], ["Ga", 0.3333, 0.6667, 0.112], ["Ga", 0.3333, 0.1667, 0.112], ["Ga", 0.5, 0.5, 0.112], ["Ga", 0.6667, 0.8333, 0.112], ["Ga", 0.5, 0.0, 0.112], ["Ga", 0.6667, 0.3333, 0.112], ["Ga", 0.8333, 0.6667, 0.112], ["Ga", 0.8333, 0.1667, 0.112], ["N", 0.1667, 0.6667, 0.1259], ["N", 0.3333, 1.0, 0.1259], ["N", 0.1667, 0.1667, 0.1259], ["N", 0.3333, 0.5, 0.1259], ["N", 0.5, 0.8333, 0.1259], ["N", 0.5, 0.3333, 0.1259], ["N", 0.6667, 0.6667, 0.1259], ["N", 0.8333, 1.0, 0.1259], ["N", 0.6667, 0.1667, 0.1259], ["N", 0.8333, 0.5, 0.1259], ["N", 0.0, 0.8333, 0.1259], ["N", 1.0, 0.3333, 0.1259], ["Ga", 0.1667, 0.6667, 0.1681], ["Ga", 0.3333, 1.0, 0.1681], ["Ga", 0.1667, 0.1667, 0.1681], ["Ga", 0.3333, 0.5, 0.1681], ["Ga", 0.5, 0.8333, 0.1681], ["Ga", 0.5, 0.3333, 0.1681], ["Ga", 0.6667, 0.6667, 0.1681], ["Ga", 0.8333, 1.0, 0.1681], ["Ga", 0.6667, 0.1667, 0.1681], ["Ga", 0.8333, 0.5, 0.1681], ["Ga", 0.0, 0.8333, 0.1681], ["Ga", 1.0, 0.3333, 0.1681], ["N", 0.0, 0.5, 0.1819], ["N", 0.1667, 0.8333, 0.1819], ["N", 0.0, 0.0, 0.1819], ["N", 0.1667, 0.3333, 0.1819], ["N", 0.3333, 0.6667, 0.1819], ["N", 0.3333, 0.1667, 0.1819], ["N", 0.5, 0.5, 0.1819], ["N", 0.6667, 0.8333, 0.1819], ["N", 0.5, 0.0, 0.1819], ["N", 0.6667, 0.3333, 0.1819], ["N", 0.8333, 0.6667, 0.1819], ["N", 0.8333, 0.1667, 0.1819], ["Ga", 0.0, 0.5, 0.2241], ["Ga", 0.1667, 0.8333, 0.2241], ["Ga", 0.0, 0.0, 0.2241], ["Ga", 0.1667, 0.3333, 0.2241], ["Ga", 0.3333, 0.6667, 0.2241], ["Ga", 0.3333, 0.1667, 0.2241], ["Ga", 0.5, 0.5, 0.2241], ["Ga", 0.6667, 0.8333, 0.2241], ["Ga", 0.5, 0.0, 0.2241], ["Ga", 0.6667, 0.3333, 0.2241], ["Ga", 0.8333, 0.6667, 0.2241], ["Ga", 0.8333, 0.1667, 0.2241], ["N", 0.1667, 0.6667, 0.2379], ["N", 0.3333, 1.0, 0.2379], ["N", 0.1667, 0.1667, 0.2379], ["N", 0.3333, 0.5, 0.2379], ["N", 0.5, 0.8333, 0.2379], ["N", 0.5, 0.3333, 0.2379], ["N", 0.6667, 0.6667, 0.2379], ["N", 0.8333, 1.0, 0.2379], ["N", 0.6667, 0.1667, 0.2379], ["N", 0.8333, 0.5, 0.2379], ["N", 0.0, 0.8333, 0.2379], ["N", 1.0, 0.3333, 0.2379], ["H", 0.3333, 1.0, 0.2599], ["H", 0.1667, 0.1667, 0.2599], ["H", 0.3333, 0.5, 0.2599], ["H", 0.5, 0.8333, 0.2599], ["H", 0.6667, 0.6667, 0.2599], ["H", 0.6667, 0.1667, 0.2599], ["H", 0.8333, 0.5, 0.2599], ["H", 0.0, 0.8333, 0.2599], ["H", 1.0, 0.3333, 0.2599], ["O", 0.5245, 0.5473, 0.9598], ["Ti", 0.1991, 0.3806, 0.9216], ["O", 0.2657, 0.1158, 0.7646], ["O", 0.6182, 0.5628, 0.6947], ["O", 0.1524, 0.8267, 0.6467], ["O", 0.7374, 0.7863, 0.9232], ["O", 0.0308, 0.3577, 0.6957], ["O", 0.6487, 0.8718, 0.9635], ["O", 0.6694, 0.3262, 0.6479], ["O", 0.9998, 0.7461, 0.9177], ["O", 0.3274, 0.1737, 0.6465], ["O", 0.6742, 0.3198, 0.9597], ["Y", 0.115, 0.5472, 0.8582], ["Ti", 0.8336, 0.3296, 0.9427], ["Y", 0.1671, 0.9888, 0.9319], ["O", 0.4719, 0.2009, 0.8945], ["O", 0.2451, 0.2819, 0.8575], ["O", 0.3162, 0.0084, 0.8507], ["Ti", 0.8232, 0.9064, 0.8375], ["Ti", 0.3889, 0.3299, 0.7818], ["O", 0.1713, 0.2578, 0.7929], ["Ti", 0.6703, 0.0745, 0.7966], ["O", 0.7935, 0.0577, 0.8198], ["Y", 0.5104, 0.3487, 0.6701], ["O", 0.1804, 0.3687, 0.9599], ["O", 0.6229, 0.7864, 0.8452], ["Ti", 0.1955, 0.3529, 0.8249], ["Y", 0.4363, 0.6822, 0.8118], ["Ti", 0.018, 0.6609, 0.6658], ["O", 0.8522, 0.5816, 0.7806], ["Y", 0.3374, 0.9966, 0.7979], ["O", 0.9482, 0.6985, 0.6959], ["Ti", 0.521, 0.8161, 0.8731], ["O", 0.2517, 0.9323, 0.7049], ["O", 0.9736, 0.1077, 0.7486], ["O", 0.4737, 0.0697, 0.7481], ["O", 0.6456, 0.1801, 0.827], ["O", 0.9912, 0.9892, 0.9579], ["O", 0.6933, 0.7184, 0.7478], ["Y", 0.0959, 0.7396, 0.7315], ["O", 0.4695, 0.2497, 0.7143], ["O", 0.8084, 0.8494, 0.6877], ["O", 0.6461, 0.4661, 0.8429], ["O", 0.4046, 0.4517, 0.8128], ["Ti", 0.8109, 0.9888, 0.6609], ["O", 0.0744, 0.7241, 0.8606], ["O", 0.5506, 0.5313, 0.643], ["O", 0.6555, 0.9751, 0.7609], ["O", 0.487, 0.9165, 0.8017], ["O", 0.3439, 0.4014, 0.7502], ["Ti", 0.4583, 0.8616, 0.7526], ["Ti", 0.0939, 0.8908, 0.8499], ["O", 0.8204, 0.2812, 0.9068], ["Ti", 0.8275, 0.7228, 0.7707], ["O", 0.1675, 0.3587, 0.6449], ["O", 0.5745, 0.0028, 0.8793], ["Ti", 0.8233, 0.6821, 0.93], ["Y", 0.1801, 0.6913, 0.9326], ["O", 0.182, 0.844, 0.9629], ["O", 0.9835, 0.4891, 0.6477], ["O", 0.3085, 0.6539, 0.6472], ["Y", 0.8025, 0.2045, 0.8593], ["Y", 0.1417, 0.2874, 0.7254], ["O", 0.8218, 0.1424, 0.6409], ["Ti", 0.1799, 0.4833, 0.6714], ["O", 0.814, 0.6363, 0.9662], ["Y", 0.3685, 0.8346, 0.676], ["O", 0.8372, 0.1792, 0.9603], ["Ti", 0.0619, 0.1394, 0.8715], ["Ti", 0.3207, 0.0949, 0.7277], ["O", 0.5697, 0.3748, 0.7673], ["Ti", 0.7088, 0.6815, 0.6658], ["Y", 0.0465, 0.0319, 0.7847], ["O", 0.6704, 0.822, 0.6436], ["O", 0.1516, 0.6508, 0.6912], ["Y", 0.4817, 0.5979, 0.7274], ["O", 0.1201, 0.8975, 0.8111], ["O", 0.023, 0.0422, 0.8351], ["O", 0.0364, 0.299, 0.8512], ["O", 0.7861, 0.071, 0.6929], ["O", 0.2737, 0.8246, 0.761], ["O", 0.2141, 0.5257, 0.8197], ["Y", 0.8492, 0.0207, 0.9289], ["O", 0.9887, 0.4933, 0.9583], ["O", 0.3028, 0.9047, 0.9101], ["Y", 0.5111, 0.3529, 0.9318], ["O", 0.4812, 0.813, 0.7154], ["O", 0.1191, 0.0151, 0.8848], ["O", 0.8297, 0.8424, 0.8002], ["O", 0.3605, 0.6866, 0.9596], ["O", 0.9888, 0.846, 0.7527], ["O", 0.7375, 0.3248, 0.7143], ["Y", 0.83, 0.5836, 0.8678], ["Y", 0.4441, 0.2954, 0.8523], ["O", 0.1956, 0.1397, 0.7072], ["O", 0.3402, 0.1716, 0.9576], ["O", 0.0628, 0.1985, 0.9112], ["O", 0.8471, 0.6657, 0.6447], ["O", 0.3029, 0.4835, 0.6972], ["O", 0.8856, 0.4376, 0.8482], ["O", 0.4298, 0.6919, 0.7659], ["O", 0.8856, 0.7979, 0.8557], ["O", 0.4913, 0.989, 0.6468], ["O", 0.8569, 0.032, 0.8768], ["Ti", 0.5377, 0.7098, 0.9431], ["O", 0.3595, 0.7353, 0.8556], ["Y", 0.7167, 0.3905, 0.806], ["Y", 0.1498, 0.0121, 0.6692], ["Y", 0.7872, 0.9463, 0.7296], ["O", 0.7169, 0.5168, 0.9102], ["O", 0.4226, 0.2185, 0.8096], ["O", 0.3623, 0.3999, 0.9118], ["Y", 0.8214, 0.282, 0.6756], ["Ti", 0.6183, 0.2613, 0.7429], ["O", 0.4815, 0.7292, 0.9078], ["Ti", 0.415, 0.0219, 0.8831], ["O", 0.9812, 0.0121, 0.6445], ["O", 0.7231, 0.2411, 0.7738], ["O", 0.1608, 0.5148, 0.9047]]}, "structure_after_r2scan": {"lattice_angstrom": [[9.567, 5.524, 0.0], [-9.567, 5.524, 0.0], [0.0, 0.0, 46.357]], "sites_fractional": [["Ga", 0.996, 0.494, 0.6064], ["Ga", 0.1682, 0.8314, 0.6042], ["Ga", 0.996, 0.9999, 0.6046], ["Ga", 0.1666, 0.3334, 0.6057], ["Ga", 0.3306, 0.6622, 0.6075], ["Ga", 0.3306, 0.1637, 0.6067], ["Ga", 0.5028, 0.5013, 0.6042], ["Ga", 0.6617, 0.8279, 0.6026], ["Ga", 0.4999, 0.998, 0.608], ["Ga", 0.6655, 0.3289, 0.6079], ["Ga", 0.8332, 0.663, 0.6047], ["Ga", 0.8302, 0.1626, 0.6022], ["N", 0.1633, 0.6618, 0.5922], ["N", 0.3331, 0.9988, 0.5921], ["N", 0.1648, 0.1656, 0.592], ["N", 0.3345, 0.4999, 0.5917], ["N", 0.4947, 0.829, 0.5919], ["N", 0.4989, 0.3298, 0.5925], ["N", 0.67, 0.6658, 0.5901], ["N", 0.8301, 0.9949, 0.5898], ["N", 0.6626, 0.1641, 0.5915], ["N", 0.831, 0.4953, 0.592], ["N", 0.0004, 0.8331, 0.592], ["N", 0.9991, 0.3319, 0.5912], ["Ga", 0.1664, 0.6655, 0.5498], ["Ga", 0.3341, 0.0004, 0.5499], ["Ga", 0.1671, 0.1671, 0.5497], ["Ga", 0.3336, 0.5007, 0.5497], ["Ga", 0.4983, 0.8329, 0.5498], ["Ga", 0.5001, 0.3324, 0.5501], ["Ga", 0.6674, 0.6665, 0.5486], ["Ga", 0.8332, 0.9992, 0.5484], ["Ga", 0.6649, 0.1663, 0.5497], ["Ga", 0.8327, 0.4986, 0.5498], ["Ga", 1.0, 0.8334, 0.5495], ["Ga", 0.0005, 0.334, 0.5493], ["N", 0.0, 0.5, 0.5354], ["N", 0.1667, 0.8333, 0.5354], ["N", 0.0, 0.0, 0.5354], ["N", 0.1667, 0.3333, 0.5354], ["N", 0.3333, 0.6667, 0.5354], ["N", 0.3333, 0.1667, 0.5354], ["N", 0.5, 0.5, 0.5354], ["N", 0.6667, 0.8333, 0.5354], ["N", 0.5, 0.0, 0.5354], ["N", 0.6667, 0.3333, 0.5354], ["N", 0.8333, 0.6667, 0.5354], ["N", 0.8333, 0.1667, 0.5354], ["Ga", 0.0, 0.5, 0.4932], ["Ga", 0.1667, 0.8333, 0.4932], ["Ga", 0.0, 0.0, 0.4932], ["Ga", 0.1667, 0.3333, 0.4932], ["Ga", 0.3333, 0.6667, 0.4932], ["Ga", 0.3333, 0.1667, 0.4932], ["Ga", 0.5, 0.5, 0.4932], ["Ga", 0.6667, 0.8333, 0.4932], ["Ga", 0.5, 0.0, 0.4932], ["Ga", 0.6667, 0.3333, 0.4932], ["Ga", 0.8333, 0.6667, 0.4932], ["Ga", 0.8333, 0.1667, 0.4932], ["N", 0.1667, 0.6667, 0.4794], ["N", 0.3333, 1.0, 0.4794], ["N", 0.1667, 0.1667, 0.4794], ["N", 0.3333, 0.5, 0.4794], ["N", 0.5, 0.8333, 0.4794], ["N", 0.5, 0.3333, 0.4794], ["N", 0.6667, 0.6667, 0.4794], ["N", 0.8333, 1.0, 0.4794], ["N", 0.6667, 0.1667, 0.4794], ["N", 0.8333, 0.5, 0.4794], ["N", 0.0, 0.8333, 0.4794], ["N", 1.0, 0.3333, 0.4794], ["Ga", 0.1667, 0.6667, 0.4372], ["Ga", 0.3333, 1.0, 0.4372], ["Ga", 0.1667, 0.1667, 0.4372], ["Ga", 0.3333, 0.5, 0.4372], ["Ga", 0.5, 0.8333, 0.4372], ["Ga", 0.5, 0.3333, 0.4372], ["Ga", 0.6667, 0.6667, 0.4372], ["Ga", 0.8333, 1.0, 0.4372], ["Ga", 0.6667, 0.1667, 0.4372], ["Ga", 0.8333, 0.5, 0.4372], ["Ga", 0.0, 0.8333, 0.4372], ["Ga", 1.0, 0.3333, 0.4372], ["N", 0.0, 0.5, 0.4234], ["N", 0.1667, 0.8333, 0.4234], ["N", 0.0, 0.0, 0.4234], ["N", 0.1667, 0.3333, 0.4234], ["N", 0.3333, 0.6667, 0.4234], ["N", 0.3333, 0.1667, 0.4234], ["N", 0.5, 0.5, 0.4234], ["N", 0.6667, 0.8333, 0.4234], ["N", 0.5, 0.0, 0.4234], ["N", 0.6667, 0.3333, 0.4234], ["N", 0.8333, 0.6667, 0.4234], ["N", 0.8333, 0.1667, 0.4234], ["Ga", 0.0, 0.5, 0.3811], ["Ga", 0.1667, 0.8333, 0.3811], ["Ga", 0.0, 0.0, 0.3811], ["Ga", 0.1667, 0.3333, 0.3811], ["Ga", 0.3333, 0.6667, 0.3811], ["Ga", 0.3333, 0.1667, 0.3811], ["Ga", 0.5, 0.5, 0.3811], ["Ga", 0.6667, 0.8333, 0.3811], ["Ga", 0.5, 0.0, 0.3811], ["Ga", 0.6667, 0.3333, 0.3811], ["Ga", 0.8333, 0.6667, 0.3811], ["Ga", 0.8333, 0.1667, 0.3811], ["N", 0.1667, 0.6667, 0.3673], ["N", 0.3333, 1.0, 0.3673], ["N", 0.1667, 0.1667, 0.3673], ["N", 0.3333, 0.5, 0.3673], ["N", 0.5, 0.8333, 0.3673], ["N", 0.5, 0.3333, 0.3673], ["N", 0.6667, 0.6667, 0.3673], ["N", 0.8333, 1.0, 0.3673], ["N", 0.6667, 0.1667, 0.3673], ["N", 0.8333, 0.5, 0.3673], ["N", 0.0, 0.8333, 0.3673], ["N", 1.0, 0.3333, 0.3673], ["H", 0.3333, 1.0, 0.3453], ["H", 0.1667, 0.1667, 0.3453], ["H", 0.3333, 0.5, 0.3453], ["H", 0.5, 0.8333, 0.3453], ["H", 0.6667, 0.6667, 0.3453], ["H", 0.6667, 0.1667, 0.3453], ["H", 0.8333, 0.5, 0.3453], ["H", 0.0, 0.8333, 0.3453], ["H", 1.0, 0.3333, 0.3453], ["Ga", 0.0001, 0.5015, 0.9986], ["Ga", 0.167, 0.8345, 0.0006], ["Ga", 0.0014, 0.0, 0.9975], ["Ga", 0.1704, 0.3381, 0.9984], ["Ga", 0.3353, 0.6681, 0.9991], ["Ga", 0.3348, 0.1707, 0.9965], ["Ga", 0.5055, 0.5104, 0.9991], ["Ga", 0.6697, 0.8419, 0.0016], ["Ga", 0.5002, 0.0013, 0.0068], ["Ga", 0.6698, 0.3373, 0.9991], ["Ga", 0.8348, 0.6682, 0.003], ["Ga", 0.8378, 0.1692, 0.0001], ["N", 0.1677, 0.6661, 0.0131], ["N", 0.3351, 0.0058, 0.0138], ["N", 0.1683, 0.1686, 0.012], ["N", 0.3367, 0.5035, 0.0136], ["N", 0.4988, 0.8345, 0.0152], ["N", 0.5026, 0.3387, 0.0117], ["N", 0.6685, 0.6743, 0.0147], ["N", 0.8389, 0.005, 0.0137], ["N", 0.6692, 0.169, 0.0136], ["N", 0.8349, 0.4983, 0.0147], ["N", 0.0023, 0.8373, 0.0143], ["N", 0.0027, 0.3364, 0.0133], ["Ga", 0.1665, 0.6658, 0.0555], ["Ga", 0.3319, 0.0013, 0.0564], ["Ga", 0.1667, 0.167, 0.0546], ["Ga", 0.3336, 0.5, 0.0555], ["Ga", 0.4993, 0.8316, 0.0571], ["Ga", 0.4999, 0.3341, 0.0548], ["Ga", 0.6662, 0.667, 0.0564], ["Ga", 0.8352, 0.001, 0.0558], ["Ga", 0.6688, 0.1687, 0.0565], ["Ga", 0.8341, 0.4993, 0.0562], ["Ga", 0.0003, 0.8347, 0.056], ["Ga", 0.0013, 0.3345, 0.0554], ["N", 0.0, 0.5, 0.0698], ["N", 0.1667, 0.8333, 0.0698], ["N", 0.0, 0.0, 0.0698], ["N", 0.1667, 0.3333, 0.0698], ["N", 0.3333, 0.6667, 0.0698], ["N", 0.3333, 0.1667, 0.0698], ["N", 0.5, 0.5, 0.0698], ["N", 0.6667, 0.8333, 0.0698], ["N", 0.5, 0.0, 0.0698], ["N", 0.6667, 0.3333, 0.0698], ["N", 0.8333, 0.6667, 0.0698], ["N", 0.8333, 0.1667, 0.0698], ["Ga", 0.0, 0.5, 0.112], ["Ga", 0.1667, 0.8333, 0.112], ["Ga", 0.0, 0.0, 0.112], ["Ga", 0.1667, 0.3333, 0.112], ["Ga", 0.3333, 0.6667, 0.112], ["Ga", 0.3333, 0.1667, 0.112], ["Ga", 0.5, 0.5, 0.112], ["Ga", 0.6667, 0.8333, 0.112], ["Ga", 0.5, 0.0, 0.112], ["Ga", 0.6667, 0.3333, 0.112], ["Ga", 0.8333, 0.6667, 0.112], ["Ga", 0.8333, 0.1667, 0.112], ["N", 0.1667, 0.6667, 0.1259], ["N", 0.3333, 1.0, 0.1259], ["N", 0.1667, 0.1667, 0.1259], ["N", 0.3333, 0.5, 0.1259], ["N", 0.5, 0.8333, 0.1259], ["N", 0.5, 0.3333, 0.1259], ["N", 0.6667, 0.6667, 0.1259], ["N", 0.8333, 1.0, 0.1259], ["N", 0.6667, 0.1667, 0.1259], ["N", 0.8333, 0.5, 0.1259], ["N", 0.0, 0.8333, 0.1259], ["N", 1.0, 0.3333, 0.1259], ["Ga", 0.1667, 0.6667, 0.1681], ["Ga", 0.3333, 1.0, 0.1681], ["Ga", 0.1667, 0.1667, 0.1681], ["Ga", 0.3333, 0.5, 0.1681], ["Ga", 0.5, 0.8333, 0.1681], ["Ga", 0.5, 0.3333, 0.1681], ["Ga", 0.6667, 0.6667, 0.1681], ["Ga", 0.8333, 1.0, 0.1681], ["Ga", 0.6667, 0.1667, 0.1681], ["Ga", 0.8333, 0.5, 0.1681], ["Ga", 0.0, 0.8333, 0.1681], ["Ga", 1.0, 0.3333, 0.1681], ["N", 0.0, 0.5, 0.1819], ["N", 0.1667, 0.8333, 0.1819], ["N", 0.0, 0.0, 0.1819], ["N", 0.1667, 0.3333, 0.1819], ["N", 0.3333, 0.6667, 0.1819], ["N", 0.3333, 0.1667, 0.1819], ["N", 0.5, 0.5, 0.1819], ["N", 0.6667, 0.8333, 0.1819], ["N", 0.5, 0.0, 0.1819], ["N", 0.6667, 0.3333, 0.1819], ["N", 0.8333, 0.6667, 0.1819], ["N", 0.8333, 0.1667, 0.1819], ["Ga", 0.0, 0.5, 0.2241], ["Ga", 0.1667, 0.8333, 0.2241], ["Ga", 0.0, 0.0, 0.2241], ["Ga", 0.1667, 0.3333, 0.2241], ["Ga", 0.3333, 0.6667, 0.2241], ["Ga", 0.3333, 0.1667, 0.2241], ["Ga", 0.5, 0.5, 0.2241], ["Ga", 0.6667, 0.8333, 0.2241], ["Ga", 0.5, 0.0, 0.2241], ["Ga", 0.6667, 0.3333, 0.2241], ["Ga", 0.8333, 0.6667, 0.2241], ["Ga", 0.8333, 0.1667, 0.2241], ["N", 0.1667, 0.6667, 0.2379], ["N", 0.3333, 1.0, 0.2379], ["N", 0.1667, 0.1667, 0.2379], ["N", 0.3333, 0.5, 0.2379], ["N", 0.5, 0.8333, 0.2379], ["N", 0.5, 0.3333, 0.2379], ["N", 0.6667, 0.6667, 0.2379], ["N", 0.8333, 1.0, 0.2379], ["N", 0.6667, 0.1667, 0.2379], ["N", 0.8333, 0.5, 0.2379], ["N", 0.0, 0.8333, 0.2379], ["N", 1.0, 0.3333, 0.2379], ["H", 0.3333, 1.0, 0.2599], ["H", 0.1667, 0.1667, 0.2599], ["H", 0.3333, 0.5, 0.2599], ["H", 0.5, 0.8333, 0.2599], ["H", 0.6667, 0.6667, 0.2599], ["H", 0.6667, 0.1667, 0.2599], ["H", 0.8333, 0.5, 0.2599], ["H", 0.0, 0.8333, 0.2599], ["H", 1.0, 0.3333, 0.2599], ["O", 0.5233, 0.5454, 0.9591], ["Ti", 0.1988, 0.3768, 0.9213], ["O", 0.2697, 0.1129, 0.7648], ["O", 0.6153, 0.5525, 0.6943], ["O", 0.1577, 0.8218, 0.6455], ["O", 0.7363, 0.7852, 0.9223], ["O", 0.0323, 0.3505, 0.6953], ["O", 0.6502, 0.872, 0.9629], ["O", 0.665, 0.3205, 0.648], ["O", 0.9943, 0.7388, 0.9161], ["O", 0.3198, 0.1608, 0.6467], ["O", 0.6743, 0.3188, 0.959], ["Y", 0.1179, 0.54, 0.8577], ["Ti", 0.8345, 0.3281, 0.9424], ["Y", 0.1652, 0.9855, 0.9313], ["O", 0.4718, 0.2051, 0.8921], ["O", 0.2463, 0.2767, 0.8567], ["O", 0.3129, 0.9862, 0.8503], ["Ti", 0.8247, 0.9014, 0.8382], ["Ti", 0.3933, 0.3207, 0.7818], ["O", 0.167, 0.2575, 0.7913], ["Ti", 0.6711, 0.0693, 0.7962], ["O", 0.7929, 0.0521, 0.8196], ["Y", 0.5017, 0.3378, 0.6699], ["O", 0.182, 0.3653, 0.9597], ["O", 0.6226, 0.7817, 0.8455], ["Ti", 0.1963, 0.3485, 0.8239], ["Y", 0.4367, 0.6748, 0.8118], ["Ti", 0.0239, 0.6669, 0.6655], ["O", 0.8686, 0.5802, 0.7754], ["Y", 0.3402, 0.9924, 0.7984], ["O", 0.9909, 0.7596, 0.6929], ["Ti", 0.5201, 0.8122, 0.8729], ["O", 0.2668, 0.9349, 0.7053], ["O", 0.9771, 0.1011, 0.7477], ["O", 0.4811, 0.069, 0.7497], ["O", 0.6464, 0.1795, 0.8256], ["O", 0.9915, 0.9883, 0.9575], ["O", 0.6955, 0.7107, 0.7478], ["Y", 0.0939, 0.7388, 0.7324], ["O", 0.4817, 0.2456, 0.714], ["O", 0.7919, 0.8366, 0.688], ["O", 0.6642, 0.4753, 0.8389], ["O", 0.4057, 0.4467, 0.8132], ["Ti", 0.8088, 0.9816, 0.6613], ["O", 0.0748, 0.7146, 0.8597], ["O", 0.5438, 0.5231, 0.6427], ["O", 0.6563, 0.9694, 0.7606], ["O", 0.4875, 0.9092, 0.8013], ["O", 0.3518, 0.3941, 0.7498], ["Ti", 0.4589, 0.8558, 0.7531], ["Ti", 0.0982, 0.8853, 0.8497], ["O", 0.8214, 0.2826, 0.9062], ["Ti", 0.8301, 0.7193, 0.7708], ["O", 0.1681, 0.3568, 0.6445], ["O", 0.5724, 0.9999, 0.878], ["Ti", 0.8192, 0.6781, 0.929], ["Y", 0.1827, 0.6903, 0.9319], ["O", 0.1777, 0.8395, 0.9622], ["O", 0.9839, 0.4883, 0.6475], ["O", 0.3055, 0.6506, 0.6472], ["Y", 0.8012, 0.197, 0.8586], ["Y", 0.1438, 0.2836, 0.726], ["O", 0.8194, 0.1352, 0.641], ["Ti", 0.1792, 0.4783, 0.6713], ["O", 0.8142, 0.6349, 0.9653], ["Y", 0.369, 0.8307, 0.6766], ["O", 0.8379, 0.1774, 0.9597], ["Ti", 0.0669, 0.138, 0.8707], ["Ti", 0.3298, 0.0946, 0.7278], ["O", 0.5743, 0.3633, 0.7698], ["Ti", 0.6987, 0.6714, 0.665], ["Y", 0.0492, 0.0296, 0.7847], ["O", 0.6686, 0.8168, 0.6428], ["O", 0.1424, 0.6431, 0.6918], ["Y", 0.4831, 0.5931, 0.7273], ["O", 0.1202, 0.8918, 0.8108], ["O", 0.0238, 0.038, 0.8349], ["O", 0.0369, 0.2932, 0.8508], ["O", 0.7894, 0.0683, 0.6932], ["O", 0.2741, 0.8222, 0.7605], ["O", 0.2127, 0.5204, 0.8184], ["Y", 0.8496, 0.0186, 0.9285], ["O", 0.9899, 0.4915, 0.9579], ["O", 0.3043, 0.905, 0.91], ["Y", 0.5091, 0.349, 0.9308], ["O", 0.4812, 0.807, 0.7158], ["O", 0.1228, 0.0113, 0.8841], ["O", 0.8315, 0.8381, 0.8004], ["O", 0.3609, 0.6869, 0.9595], ["O", 0.9863, 0.8461, 0.7523], ["O", 0.7477, 0.3237, 0.7151], ["Y", 0.8367, 0.58, 0.8677], ["Y", 0.4576, 0.3171, 0.8509], ["O", 0.2057, 0.1406, 0.7072], ["O", 0.3395, 0.1684, 0.9569], ["O", 0.0642, 0.1947, 0.9106], ["O", 0.8437, 0.6597, 0.6455], ["O", 0.3041, 0.4817, 0.6973], ["O", 0.8894, 0.4319, 0.8462], ["O", 0.4314, 0.6857, 0.766], ["O", 0.8878, 0.7919, 0.8554], ["O", 0.4894, 0.9801, 0.6466], ["O", 0.857, 0.0272, 0.8763], ["Ti", 0.5369, 0.7088, 0.9429], ["O", 0.359, 0.7251, 0.8553], ["Y", 0.7492, 0.3973, 0.8052], ["Y", 0.1412, 0.9951, 0.6717], ["Y", 0.7878, 0.9405, 0.7298], ["O", 0.7109, 0.5139, 0.9087], ["O", 0.4008, 0.2061, 0.8119], ["O", 0.3625, 0.3987, 0.9105], ["Y", 0.8233, 0.2781, 0.6754], ["Ti", 0.6274, 0.2576, 0.7436], ["O", 0.4782, 0.7255, 0.9078], ["Ti", 0.4151, 0.0226, 0.8826], ["O", 0.9784, 0.0021, 0.6452], ["O", 0.7377, 0.2387, 0.7733], ["O", 0.1597, 0.5102, 0.9045]]}, "definitions": "The barrier for holes is the channel's valence edge less the insulator's, and that for electrons is the insulator's conduction edge less the channel's. By our own rule, the glass's valence edge passes over one filled level for every 20 anions, which in oxides usually puts it 0.2 to 0.7 eV under the highest, and with nitrogen can put it further. Its conduction edge passes over up to as many empty levels that are spread over fewer than ten atoms.", "run_times": ["r²SCAN and HSE06 on the channel's crystal (4 atoms): 11 s on 16 vCPUs (Intel Xeon).", "melt, quench and vibrations of the glass with PET-MAD, 6 runs (99 atoms): 2,020 to 2,360 s each on 4 vCPUs (AMD EPYC).", "r²SCAN relaxation of the glass in the DFT code, 6 runs (99 atoms): 101 to 805 s each on 16 vCPUs (AMD EPYC, Intel Xeon).", "levels of the glass in the DFT code, once with HSE06 and twice with dielectric-dependent PBE0, 6 runs (99 atoms): 215 to 1,195 s each on 16 vCPUs (AMD EPYC, Intel Xeon).", "melt and quench of the insulator on the channel with PET-MAD, 10 runs (287 atoms): 691 to 1,631 s each on 16 vCPUs (AMD EPYC, Intel Xeon).", "r²SCAN relaxation of the stack in the DFT code, 10 runs (377 atoms): 365 to 616 s each on 16 vCPUs (AMD EPYC, Intel Xeon)."]}